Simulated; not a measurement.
{"formula": "Na3La2PuSe6", "space_group": "C2/m", "property": "magnetic ordering temperature, exchange couplings and magnons", "method": {"name": "r²SCAN+rVV10 fit to collinear orders' energies, with a classical Monte Carlo", "program": "The DFT code and UppASD 6.0.2", "known_error": "Our tests had too few crystals with such spins to give its error."}, "notes": ["These values belong to the calculated collinear order, which may well not be the real one, and another order would have others.", "The couplings are from the energies of collinear orders, with the relaxed crystal held. 10 runs were made, in cells of up to 24 atoms. The k-meshes have 30 to 32 points.", "The Curie–Weiss temperature is much rougher than an ordering temperature, and can have the wrong sign where couplings compete.", "With the same couplings, quantum spins S would have mean-field and Curie–Weiss temperatures (S + 1)/S times as large as these classical ones.", "The remaining notes are on the crystal's structure and ground state.", "A partly filled 5f shell has several states in r²SCAN, and a calculation can end in one that is up to 0.1 eV per atom above the lowest, with another gap and another ranking of the magnetic orders.", "r²SCAN puts the filled 5f levels of plutonium too high and the empty ones too low, so the real gap may be much wider than r²SCAN's.", "With spin–orbit coupling a gap in r²SCAN+rVV10 is usually too narrow, so it needn't be nearer the real one than the gap without.", "r²SCAN+rVV10 can choose the wrong magnetic order, or give one to a crystal that really has none."], "caution": "Some of these results are doubtful; see the notes after them.", "values": {"curie_temperature_K": null}, "structure": {"cell": {"a": 7.48, "b": 12.915, "c": 7.266, "beta": 110.01}, "sites": [["Na", "2a", 0, 0, 0], ["Na", "4g", 0, 0.3332, 0], ["La", "4h", 0, 0.1666, 0.5], ["Pu", "2d", 0, 0.5, 0.5], ["Se", "4i", 0.2529, 0, 0.7397], ["Se", "8j", 0.2437, 0.3367, 0.7408]], "relaxed_in": "r²SCAN+rVV10", "starting_structure": "a calculated one from the Alexandria database"}, "ground_state": {"method": "r²SCAN+rVV10", "program": "dft", "energy_above_hull_meV_per_atom": 1, "magnetic_order": "ferromagnetic", "kind_of_order_is_decided_in_this_method": false}, "notes_on_the_results": {"notes": ["Because of the f moments of Pu, none of the figures below is given as a value.", "They are fitted to E = −Σ J e·e over pairs of unit vectors, so a positive J favours parallel spins. There are 4 couplings, out to 8.5 Å, which take in those of longer bonds. Of the couplings, 2 are too small to tell from none, and taken as none. The fit misses the energies by 0.05 meV per spin, where those energies span 1.3 meV per spin. So large a misfit could hide weak couplings that matter, so the results are rough. The spins are Pu 5.0 μB, by the orders' net moments. Spin–orbit coupling is left out, and the functional describes the f moments of Pu badly, so what follows may be far from the truth.", "The chief couplings in meV, each with the first atom's number of such neighbours: Pu–Pu +0.05 (2 at 7.27 Å), +0.59 (2 at 7.48 Å).", "All of one atom's couplings add up to: Pu +1.27 meV.", "In the model this order is stable against every small turn, so no spiral, canting or other order lies lower.", "In a classical Monte Carlo (UppASD) it orders at 1.2 K, against 4.9 K in mean field. In one direction its order has next to no stiffness, since its layers or chains are hardly coupled or since couplings cancel, and a lone layer or chain of such spins never quite orders. So the Monte Carlo's figure is only an estimate: the temperature at which the order spreads across the finite sample that was simulated, or across one of its layers. Whether and where the real crystal orders would depend on its anisotropy and on quantum fluctuations, which are left out. The Curie–Weiss temperature is +4.9 K for these classical spins.", "Magnons, by UppASD's linear spin-wave theory without anisotropy: their band is 1.0 meV wide, and some spins twist almost freely, at least in one direction, so no stiffness is given for the long waves.", "The remaining notes are on the crystal's structure and ground state.", "The ground state's moments on plutonium are the spins alone, without the orbital moments that spin–orbit coupling brings. The real moments on plutonium, and their order, may be quite different, or they may vanish.", "The magnetic order is undecided, since the lowest states are too close to rank with confidence. The spins lie 7.3 Å or more apart and hardly couple, so they would be paramagnetic at all but the lowest temperatures."]}, "run_times": {"this_property": ["r²SCAN+rVV10 single point, 10 runs (24 atoms, spin-polarised): from 1.8 min (30 k-points) to 21 min (32 k-points) on 16 vCPUs (Intel Xeon), summing to 53 min.", "UppASD, classical Heisenberg Monte Carlo temperature scan with the model's ground state and spin waves (1 spin and 2 couplings per cell, supercells of some thousands of spins): 22 s on 16 vCPUs (AMD EPYC).", "Together these used 14 vCPU-hours."]}}